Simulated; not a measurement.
{"formula": "CaIn2S4", "space_group": "Cccm", "property": "point defect", "of": {"defect": "interstitial H"}, "method": {"name": "r²SCAN supercell at one k-point, searched from several starting structures in PBEsol, corrected for its size, and set against HSE06's band edges", "program": "VASP 6.6.1, with our DFT code for the band edges and the permittivity, and pydefect 0.10.1 for the correction", "known_error": "Hydrogen's levels were 0.07 eV from measured ones on average in eight semiconductors, though in wide gaps it came out deep where a shallow state is also seen; formation energies were 0.5 eV off for Schottky and Frenkel pairs, nearly all in halides, and a like calculation of neutral oxygen vacancies was 0.8 eV off."}, "notes": ["Charges from +1 to −1 were calculated, in a supercell of 56 atoms whose images lie 12.1 Å apart. There, at one mean-value k-point, away from Γ, VASP relaxed eleven defect structures with PBEsol, and then, with r²SCAN, the best at each charge that the defect held. A relaxation stops, often at its first step in the second functional, once it is predicted to gain under 4 meV more in the first or 8 meV in the second, and that gain is counted. One that runs out of steps may have up to 50 meV left. The size correction (after Kumagai and Oba) uses a static permittivity of 10.2 to 14.9 by axis.", "Only its likeliest places were calculated, so a lower one may have been missed. Only the nearest neighbours are listed, so longer bonds may be left out. HSE06 often makes so wide a gap too narrow, by a few tenths of an eV or, in the widest, by over 2 eV, so levels may lie further from one edge or both than is given, and one just inside the true gap may be missed. The edges' error also passes into the formation energies of charged states, and of those with a shallow or localised carrier.", "The remaining notes are on the crystal's structure and ground state.", "The gap in r²SCAN is typically 20 to 30% too narrow, by our tests."], "caution": "Some of these results are doubtful; see the notes after them.", "structure": {"cell": {"a": 6.544, "b": 10.208, "c": 10.259}, "sites": [["Ca", "4a", 0, 0, 0.25], ["In", "8l", 0.0036, 0.2813, 0], ["S", "8k", 0.25, 0.25, 0.1818], ["S", "8l", 0.2117, 0.9292, 0]], "relaxed_in": "r²SCAN", "starting_structure": "a calculated one from the Open Quantum Materials Database"}, "values": {"host_band_gap_eV": 3.11, "stable_charges": [1, -1], "further_charges_may_be_stable": true, "transition_levels": [{"charges": "+1/-1", "above_valence_band_eV": 2.26, "below_conduction_band_eV": 0.85}], "formation_energy_with_fermi_level_at_valence_band_top_eV": {"+1": -0.24, "-1": 4.28}, "formation_energy_with_fermi_level_in_mid_gap_eV": 1.32, "growth_for_these_energies": {"favours_the_defect": "most", "chemical_potentials_from_elements_at_0_K_eV": {"H": -0.71}, "in_equilibrium_with": ["H₂ gas at 1000 K and 1 bar"]}}, "ground_state": {"method": "r²SCAN", "program": "our DFT code", "energy_above_hull_meV_per_atom": 41, "magnetic_order": "none"}, "notes_on_the_results": {"notes": ["Aligned by the mean electrostatic potential, HSE06's valence-band top lies 0.39 eV below r²SCAN's, and its conduction-band bottom 0.09 eV above r²SCAN's, whose gap is 2.63 eV with the supercell's settings. Unless it is said below, a deep level stays put while those edges move, so its depth changes by that edge's shift.", "The level (+1/−1) takes more than one electron at once, but there the charge 0 lies 0.02 eV higher with its electron self-trapped (and its self-interaction taken out), so near that a negative U isn't shown.", "At a charge of +1, it has 1 S at 1.36 Å. At a charge of −1, it has 1 In at 1.80 Å.", "The following capture's numbers are only for information, and aren't settled, since one of its two states is never stable. At a charge of 0 the defect can capture a hole from the valence-band top, which frees 2.28 eV. The atoms then move, by 6.5 amu^½ Å in mass-weighted distance, and give 1.05 eV to phonons, so the emission peaks at 1.22 eV. Of that relaxation, 0.17 eV is the correction for the cell's size, mostly for the ions' polarisation beyond it. The motion and its forces are only those within the cell. By the forces that set off that motion, the phonons' mean energy is 26 meV, and so the Huang–Rhys factor is 41. That makes the band 0.39 eV wide at half its height in the cold, and 0.57 eV at 300 K. The two states' parabolas cross 0.36 eV up, which is the classical barrier to capture without light. Any error in HSE06's gap passes into these energies. This capture is at the level (+1/0), 2.28 eV above the valence-band top and 0.83 eV below the conduction-band bottom. That isn't among the levels above, since the state at a charge of 0 misses being stable by 0.02 eV where it comes nearest. In that state the electron traps itself. 41% of its orbital is on one In, with 31% in all on three S nearby. The In's 4 bonds to S, of 2.41 to 2.63 Å, lengthen by between 0.08 and 0.26 Å. The In moves 0.35 Å relative to those neighbours. Farther out, one H at 3.38 Å moves most, by 1.17 Å.", "With the Fermi level at the valence-band top, the formation energy is 2.04 eV at a charge of 0. By these runs that charge is never stable.", "H₂ is taken as no richer than at 1000 K and 1 bar, and all else is at 0 K. Steam and hydrogen's other gaseous compounds are counted only as solids at 0 K, so in a crystal that hydrogen reduces easily the true formation energy is higher. With the Fermi level less than 0.24 eV above the valence-band top its energy is below zero, so it would form until it had pushed the Fermi level back."]}, "run_times": {"this_property": ["Our DFT code, r²SCAN single point (14 atoms, 32 k-points): 16 s on 4 vCPUs (Intel Xeon).", "Our DFT code, HSE06 single point with band energies (14 atoms, 32 k-points, bands at 4 k-points): 4.3 min on 16 vCPUs (Intel Xeon).", "Our DFT code, r²SCAN single point with band energies (14 atoms, 75 k-points, bands at 4 k-points): 28 s on 4 vCPUs (Intel Xeon).", "Our DFT code, r²SCAN DFPT Γ-point phonons, permittivity and Born charges with their ground state (14 atoms, 48 k-points, further k-points of its own for the field's response): 32 s on 16 vCPUs (AMD EPYC).", "pydefect, finite-size charge corrections, 20 runs: 2 to 4 s each on 4 vCPUs, summing to 54 s.", "Its runs, timed or not, include those on the perfect crystal, and any on an element, but not those behind its hull of competing phases."]}}